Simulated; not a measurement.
{"material": "ZnO with Ca on 4.17% of the cation sites, stress-free", "wanted": "its permittivity, stiffness and piezoelectric constants", "series": ["ZnO with 2 X on cation sites, in a cell of 48 formula units, stress-free: the element X changes", "Wurtzites with 2 Ca on cation sites, in a cell of 48 formula units, stress-free: the host changes", "ZnO with n Ca on cation sites, in a cell of 48 formula units, stress-free: the number n changes"], "method": "Plane-wave PAW DFT in our DFT code, at 0 K, in a neutral periodic cell of 48 formula units, Zn46Ca2O48, with a smooth cutoff centred at 570 eV (510 in HSE06). Structures were searched with the learned potential PET-MAD, and relaxed on the forces of r²SCAN+rVV10. The cations are in one fixed quasi-random arrangement. The cell's a and c are relaxed, and it keeps its hexagonal shape. Values in r²SCAN, PBEsol, LDA and HSE06 are each relaxed again in that functional, on its own lattice. Gaps are between the last filled and the first empty level on four k-points that include Γ, after a search for lower electronic states. Optical permittivities and Born charges are by perturbation theory, on k-points that our DFT code refines. The ions' harmonic response, the stiffness and the Berry phases are by finite differences on a shifted 2×2×2 k-mesh, and in HSE06 on those four points.", "definitions": "Permittivities are relative and at fixed strain, stiffnesses are at fixed field, and piezoelectric constants are the proper ones. All are those of one domain, with no part from moving walls, hopping defects or a change of phase. Axis 3 is c, from a cation to the anion that it bonds along c, and the tensors are averaged about it. d33f = e33/C33 and e31f = e31 − e33·C13/C33 are a clamped film's, kt² = e33²/(e33² + ε₀·ε33·C33), and the sound speed is the longitudinal one at open circuit. The effective polar frequency is that at which one vibration with all the Born charges' strength would give the ions' part of the permittivity. The shifts are means along axis 3, for a field or a strain along it, and linearity is tested only there. Coordinations are Hoppe's effective ones.", "known_errors": ["Mean errors of r²SCAN+rVV10 against measurements at room temperature, with marks that were set beforehand: undoped wurtzites' stiffness, 5% on 15 values (mark 10%); undoped wurtzites' piezoelectric constants, 17% on 6 values (mark 20%); undoped wurtzites' static permittivity, 8% on 5 values (mark 15%); d33 in wurtzite alloys other than AlScN, 57% on 4 values (mark 30%), which misses; their gain in d33, 37% on 6 changes with doping (mark 50%); wurtzites' optical permittivity, 12% on 11 values (mark 10%) and 37% on 5 changes with doping (mark 50%), which misses.", "For ZnO and its alloys alone, the sizes were off by these amounts: static permittivity +12 to +18% (2 values); constants e +9 to +43% (3 values); constants d +71 to +122% (2 values); stiffness −19 to +14% (5 values); optical permittivity +13 to +20% (7 values).", "Most alloys' measured values are films' or resonators', and laboratories differ by up to about half, so that error may not all be the method's. Strained films, GaN's piezoelectric constants and hosts other than AlN, GaN and ZnO weren't checked against measurements.", "Against denser k-meshes, in three alloys, the semilocal permittivities, stiffnesses and e33 moved by 0.2% at most, and the shears' e by under 2%.", "In 8 polar cells VASP, along our DFT code's patterns of shifts, differed on average by 12.6% in the ions' part of ε33, 1.2% in e33 and 0.3% in C33.", "In 12 nitride alloys, the standard deviation between two or three quasi-random arrangements was 0 to 8% in e33, 1 to 12% in d33f and 0 to 5% in ε33."], "phases": {"wurtzite": {"static_permittivity_33": {"r²SCAN+rVV10": 9.52, "r²SCAN": 9.65, "PBEsol": 10.7, "LDA": 10.0, "HSE06": 9.1}, "static_permittivity_11": {"r²SCAN+rVV10": 8.62, "r²SCAN": 8.71, "PBEsol": 9.76, "LDA": 9.17, "HSE06": 8.1}, "optical_permittivity_33": {"r²SCAN+rVV10": 4.35, "r²SCAN": 4.3, "PBEsol": 5.11, "LDA": 4.94, "HSE06": 3.74}, "optical_permittivity_11": {"r²SCAN+rVV10": 4.29, "r²SCAN": 4.25, "PBEsol": 5.05, "LDA": 4.87, "HSE06": 3.69}, "e33_C_per_m2": {"r²SCAN+rVV10": 1.39, "r²SCAN": 1.32, "PBEsol": 1.29, "LDA": 1.36, "HSE06": 1.22}, "e31_C_per_m2": {"r²SCAN+rVV10": -0.67, "r²SCAN": -0.63, "PBEsol": -0.63, "LDA": -0.68, "HSE06": -0.57}, "e15_C_per_m2": {"r²SCAN+rVV10": -0.52, "r²SCAN": -0.49, "PBEsol": -0.48, "LDA": -0.52, "HSE06": -0.43}, "d33_pm_per_V": {"r²SCAN+rVV10": 15.1, "r²SCAN": 13.7, "PBEsol": 13.5, "LDA": 13.6, "HSE06": 11.5}, "d31_pm_per_V": {"r²SCAN+rVV10": -7.3, "r²SCAN": -6.6, "PBEsol": -6.6, "LDA": -6.7, "HSE06": -5.4}, "d15_pm_per_V": {"r²SCAN+rVV10": -14.6, "r²SCAN": -13.1, "PBEsol": -13.8, "LDA": -14.2, "HSE06": -10.3}, "d33f_pm_per_V": {"r²SCAN+rVV10": 6.79, "r²SCAN": 6.49, "PBEsol": 6.4, "LDA": 6.16, "HSE06": 5.96}, "e31f_C_per_m2": {"r²SCAN+rVV10": -1.46, "r²SCAN": -1.36, "PBEsol": -1.33, "LDA": -1.43, "HSE06": -1.19}, "thickness_coupling_kt2_percent": {"r²SCAN+rVV10": 10.1, "r²SCAN": 9.1, "PBEsol": 8.0, "LDA": 8.7, "HSE06": 8.3}, "C33_GPa": {"r²SCAN+rVV10": 205, "r²SCAN": 204, "PBEsol": 201, "LDA": 221, "HSE06": 204}, "C11_GPa": {"r²SCAN+rVV10": 205, "r²SCAN": 203, "PBEsol": 197, "LDA": 215, "HSE06": 206}, "C12_GPa": {"r²SCAN+rVV10": 131, "r²SCAN": 126, "PBEsol": 121, "LDA": 136, "HSE06": 118}, "C13_GPa": {"r²SCAN+rVV10": 117, "r²SCAN": 112, "PBEsol": 109, "LDA": 123, "HSE06": 104}, "C44_GPa": {"r²SCAN+rVV10": 36, "r²SCAN": 37, "PBEsol": 35, "LDA": 37, "HSE06": 42}, "sound_speed_along_c_km_per_s": {"r²SCAN+rVV10": 6.37, "r²SCAN": 6.36, "PBEsol": 6.26, "LDA": 6.46, "HSE06": 6.36}, "gap_eV": {"r²SCAN+rVV10": 1.33, "r²SCAN": 1.38, "PBEsol": 0.85, "LDA": 0.94, "HSE06": 2.64}, "lattice_constants_A": {"r²SCAN+rVV10": [3.247, 5.208], "r²SCAN": [3.257, 5.224], "PBEsol": [3.249, 5.226], "LDA": [3.208, 5.165], "HSE06": [3.27, 5.235]}, "what_explains_them_in_r²SCAN+rVV10": {"c_over_a": 1.604, "mean_u": 0.381, "least_and_most_buckling_of_a_column_A": [0.49, 0.64], "volume_per_cation_site_A3": 23.77, "density_g_per_cm3": 5.611, "by_element": {"Zn": {"coordination": 4.0, "bond_A": 1.969, "bader_charge_e": 1.29, "born_charge_11_33_e": [2.08, 2.12], "shift_against_O_pm_per_MV_per_cm": 0.31, "shift_against_O_pm_per_percent_of_strain": 1.32}, "Ca": {"coordination": 4.0, "bond_A": 2.192, "bader_charge_e": 1.54, "born_charge_11_33_e": [2.28, 2.37], "shift_against_O_pm_per_MV_per_cm": 0.47, "shift_against_O_pm_per_percent_of_strain": 3.81}, "O": {"coordination": 3.9, "bond_A": 1.973, "bader_charge_e": -1.3, "born_charge_11_33_e": [-2.09, -2.13]}}, "effective_polar_frequency_11_33_per_cm": [404, 378], "ions'_part_of_the_permittivity_33": {"linear": 5.17, "between fields of ±1 MV/cm": 5.17}, "with_the_ions_clamped": {"e33_C_per_m2": -0.67, "C33_GPa": 301}, "ions'_part_of_e33_C_per_m2": {"linear": 2.06, "between strains of ±0.5%": 2.06}}}}, "changes": {"from": "ZnO, stress-free", "the wurtzite phase's static permittivity along c": {"r²SCAN+rVV10": 0.0, "r²SCAN": 0.0, "PBEsol": -0.16, "LDA": -0.11, "HSE06": 0.06, "methods_agree_on_the_sign": "no"}, "the wurtzite phase's e33, in C/m²": {"r²SCAN+rVV10": 0.06, "r²SCAN": 0.06, "PBEsol": 0.04, "LDA": 0.04, "HSE06": 0.06, "methods_agree_on_the_sign": "yes"}, "the wurtzite phase's d33 with its plane clamped, in pm/V": {"r²SCAN+rVV10": 0.84, "r²SCAN": 0.78, "PBEsol": 0.65, "LDA": 0.65, "HSE06": 0.66, "methods_agree_on_the_sign": "yes"}, "the wurtzite phase's thickness coupling kt², in %": {"r²SCAN+rVV10": 1.5, "r²SCAN": 1.3, "PBEsol": 1.1, "LDA": 1.2, "HSE06": 1.2, "methods_agree_on_the_sign": "yes"}, "the wurtzite phase's C33, in GPa": {"r²SCAN+rVV10": -18, "r²SCAN": -17, "PBEsol": -16, "LDA": -18, "HSE06": -15, "methods_agree_on_the_sign": "yes"}}, "r²SCAN+rVV10_structure_of_the_wurtzite_phase": {"cell_A": [[9.74, 0.0, 0.0], [0.0, 11.247, 0.0], [0.0, 0.0, 10.415]], "fractional_positions": {"Zn": "0.9998 0.0016 0.9990; 0.1647 0.2519 0.9989; 0.0031 0.1678 0.2518; 0.1657 0.4198 0.2499; 0.9976 0.9993 0.5004; 0.1648 0.2573 0.5011; 0.0008 0.1667 0.7488; 0.1668 0.4178 0.7506; 0.9995 0.5000 0.0006; 0.1667 0.7476 0.9993; 0.0020 0.6669 0.2505; 0.1617 0.9131 0.2443; 0.9964 0.4990 0.5002; 0.1621 0.7454 0.4995; 0.0009 0.6654 0.7493; 0.1658 0.9154 0.7554; 0.3323 0.0008 0.0044; 0.5011 0.2500 0.9994; 0.3301 0.1733 0.2460; 0.4991 0.4118 0.2500; 0.5020 0.2556 0.5001; 0.3328 0.1681 0.7552; 0.4979 0.4160 0.7500; 0.3333 0.4999 0.0013; 0.4956 0.7507 0.9942; 0.3300 0.6670 0.2517; 0.5005 0.9184 0.2443; 0.3338 0.5005 0.4985; 0.5030 0.7462 0.5068; 0.3319 0.6657 0.7482; 0.5008 0.9180 0.7553; 0.6683 0.0014 0.0000; 0.8341 0.2484 0.0007; 0.6666 0.1660 0.2503; 0.8348 0.4104 0.2496; 0.6697 0.9987 0.4992; 0.8332 0.2471 0.4997; 0.6663 0.1668 0.7493; 0.8353 0.4141 0.7508; 0.6671 0.4949 0.9953; 0.8380 0.7531 0.9953; 0.8381 0.9216 0.2500; 0.6700 0.4967 0.5075; 0.8348 0.7516 0.5057; 0.6677 0.6660 0.7537; 0.8334 0.9188 0.7489", "Ca": "0.3332 0.0010 0.4925; 0.6671 0.6665 0.2465", "O": "0.0019 0.0047 0.1877; 0.1637 0.2548 0.1881; 0.0023 0.1666 0.4421; 0.1648 0.4221 0.4395; 0.0017 0.9999 0.6904; 0.1673 0.2510 0.6911; 0.0005 0.1672 0.9382; 0.1666 0.4181 0.9402; 0.9974 0.5003 0.1907; 0.1663 0.7473 0.1880; 0.9955 0.6638 0.4403; 0.1488 0.9061 0.4323; 0.9997 0.4992 0.6899; 0.1662 0.7504 0.6896; 0.0011 0.6650 0.9381; 0.1666 0.9157 0.9451; 0.3299 0.0034 0.1978; 0.5009 0.2471 0.1884; 0.3327 0.1878 0.4337; 0.5028 0.4212 0.4400; 0.3326 0.0004 0.7049; 0.4991 0.2494 0.6903; 0.3323 0.1675 0.9448; 0.4974 0.4157 0.9389; 0.3347 0.4999 0.1917; 0.4818 0.7572 0.1811; 0.3341 0.6681 0.4422; 0.5178 0.9050 0.4323; 0.3330 0.4996 0.6884; 0.5003 0.7508 0.6968; 0.3314 0.6644 0.9371; 0.5001 0.9194 0.9443; 0.6688 0.0003 0.1893; 0.8349 0.2450 0.1903; 0.6650 0.1659 0.4409; 0.8327 0.4132 0.4402; 0.6657 0.0002 0.6895; 0.8334 0.2485 0.6893; 0.6671 0.1674 0.9390; 0.8359 0.4142 0.9396; 0.6673 0.4811 0.1829; 0.8509 0.7607 0.1827; 0.6703 0.6631 0.4586; 0.8339 0.9157 0.4399; 0.6673 0.4983 0.6972; 0.8340 0.7508 0.6956; 0.6675 0.6662 0.9467; 0.8337 0.9196 0.9377"}}, "run_times": ["one phase's search with PET-MAD, and its r²SCAN+rVV10 relaxations in our DFT code, 2 runs (96 atoms): 100 to 138 s each on 8 vCPUs (AMD EPYC, AMD EPYC 9755).", "r²SCAN+rVV10 relaxations and responses to fields and strains, for 1 phase, in our DFT code (96 atoms): 7,149 s on 16 vCPUs (Intel Xeon).", "the phases relaxed again in r²SCAN, in our DFT code, with steps from PET-MAD (96 atoms): 43 s on 8 vCPUs (Intel Xeon).", "r²SCAN relaxations and responses to fields and strains, for 1 phase, in our DFT code (96 atoms): 8,177 s on 16 vCPUs (Intel Xeon).", "the phases relaxed again in PBEsol, in our DFT code, with steps from PET-MAD (96 atoms): 54 s on 8 vCPUs (AMD EPYC).", "PBEsol relaxations and responses to fields and strains, for 1 phase, in our DFT code (96 atoms): 2,974 s on 16 vCPUs (Intel Xeon).", "the phases relaxed again in LDA, in our DFT code, with steps from PET-MAD (96 atoms): 42 s on 8 vCPUs (AMD EPYC).", "LDA relaxations and responses to fields and strains, for 1 phase, in our DFT code (96 atoms): 6,049 s on 16 vCPUs (Intel Xeon).", "HSE06 relaxations and responses to fields and strains, for 1 phase, in our DFT code (96 atoms): 7,299 s on 16 vCPUs (AMD EPYC)."]}